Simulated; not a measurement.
{"formula": "C20H18O8", "space_group": "P-1", "property": "Bader charges", "method": {"name": "r²SCAN+rVV10, with Bader's analysis of the density", "program": "our DFT code", "known_error": "In our tests on over 100 crystals, our DFT code's and VASP's mean charges of an element differed by 0.01 e in the median, and by about 0.3 e at most, in perchlorates, where our DFT code's match a calculation with all the electrons."}, "notes": ["Sites are numbered by element in the order of the structure's list, and are given only where an element's atoms differ by 0.05 e or more.", "A Bader charge is not an oxidation state: in a salt it's usually smaller, and in an alloy it also counts how the atoms share the space.", "Our own script averages the atoms' charges, and gives any maximum of the density on a bond between two like atoms of a non-metal or metalloid to those atoms."], "caution": "The crystal's structure or ground state is in some doubt; see the notes after the results.", "structure": {"cell": {"a": 6.622, "b": 7.678, "c": 9.201, "alpha": 66.39, "beta": 69.65, "gamma": 81.24}, "sites": [["C", "2i", 0.0023, 0.3131, 0.1763], ["C", "2i", 0.0136, 0.8544, 0.4422], ["C", "2i", 0.0312, 0.5367, 0.7572], ["C", "2i", 0.1806, 0.0533, 0.5175], ["C", "2i", 0.1881, 0.7386, 0.8498], ["C", "2i", 0.1969, 0.9069, 0.4588], ["C", "2i", 0.225, 0.4521, 0.7194], ["C", "2i", 0.3087, 0.9145, 0.962], ["C", "2i", 0.3839, 0.6526, 0.809], ["C", "2i", 0.4115, 0.5114, 0.7381], ["H", "2i", 0.0286, 0.7413, 0.3967], ["H", "2i", 0.1101, 0.5024, 0.2565], ["H", "2i", 0.2512, 0.339, 0.6722], ["H", "2i", 0.2372, 0.018, 0.0191], ["H", "2i", 0.3232, 0.0923, 0.5292], ["H", "2i", 0.3609, 0.7865, 0.0499], ["H", "2i", 0.3855, 0.7188, 0.379], ["H", "2i", 0.4452, 0.9736, 0.8499], ["H", "2i", 0.4757, 0.3125, 0.1735], ["O", "2i", 0.1409, 0.8676, 0.9185], ["O", "2i", 0.1795, 0.2381, 0.1371], ["O", "2i", 0.3874, 0.8195, 0.4237], ["O", "2i", 0.4065, 0.5636, 0.3055]], "relaxed_in": "r²SCAN+rVV10", "starting_structure": "a measured one from the Crystallography Open Database"}, "values": {"mean_charges_e": {"C": 0.33, "H": 0.16, "O": -1.18}, "charges_of_unlike_sites_e": {"C1": 1.0, "C2": -0.02, "C3": -0.06, "C4": -0.01, "C5": 0.56, "C6": 0.6, "C7": -0.04, "C8": 0.37, "C9": -0.01, "C10": 0.9, "H1": 0.07, "H2": 0.13, "H3": 0.08, "H4": 0.12, "H5": 0.1, "H6": 0.06, "H7": 0.65, "H8": 0.07, "H9": 0.13, "O1": -1.14, "O2": -1.15, "O3": -1.23, "O4": -1.2}, "mean_basin_volumes_Å3": {"C": 9.0, "H": 5.4, "O": 15.4}}, "ground_state": {"method": "r²SCAN+rVV10", "program": "our DFT code", "energy_above_hull_meV_per_atom": 277, "magnetic_order": "none"}, "notes_on_the_results": {"notes": ["The remaining notes are on the crystal's structure and ground state.", "Its volume ends 9% smaller than in the measured structure from which it began. The calculation leaves out thermal and zero-point expansion.", "In our tests on crystals of molecules, so narrow a gap in r²SCAN+rVV10 was typically 25 to 40% narrower than HSE06's, which may itself be too narrow."]}, "run_times": {"this_property": ["Our DFT code, r²SCAN+rVV10 single point with Bader charges (46 atoms, 112 k-points): 28 s on 16 vCPUs (AMD EPYC)."]}}